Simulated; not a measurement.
{"material": "amorphous Tm₀.₉Ga₀.₁O₁.₅ on GaN", "family": "amorphous insulators on GaN and silicon carbide", "design": {"channel": "GaN", "host": "Tm", "guest": "Ga", "share": 0.1, "nitrogen": 0}, "what": "one periodic stack of amorphous Tm₀.₉Ga₀.₁O₁.₅ and GaN(0001), with two interfaces", "formula": "Ga124Tm38H18N120O72", "method": "Quenched from the melt with the learned potential PET-MAD, and partly relaxed in r²SCAN (our DFT code) with the channel's inner planes held. The barriers use this stack's line-up, HSE06 edges for the channel, and dielectric-dependent PBE0 edges for the vibrating glass. The channel is two mirrored halves, whose backs are capped with hydrogen and face each other across a gap.", "check_against_measurements": {"summary": "Barriers for holes were compared with 18 photoemission values from three groups, mostly of simple oxides on GaN. A change of insulator within one group's values was 0.63 eV off, against 1.03 eV for predicting no change, but among the metal oxides alone it was hardly better than predicting no change. Barriers for electrons failed the same check (1.6 eV off, no better than no change), and oxynitrides, the interface's own dipole and the other properties are unchecked.", "properties": {"barrier for holes": {"bar": "missed, with an error in a change of 0.63 eV, where 0.5 was allowed and predicting no change gives 1.03", "least_change_taken_as_resolved": "0.65 eV"}}, "failed": {"barrier for electrons": "an error in a change of 1.63 eV, against a bar of 0.50 and 1.60 for predicting no change"}}, "known_limit": "Against 12 measured cases on GaN and SiC, ten of this method's conduction edges were within about 0.8 eV, as often high as low. MgO's was about 3 eV too low, and that of an oxide of Al and Ti 1.5 eV too high. So a change in the barrier for electrons between insulators was no better than predicting none. Where our DFT code holds a lanthanide's 4f shell in the core, it uses pslibrary's PAW files with an added f projector. That projector was set by agreement with VASP, so a repeat in VASP isn't wholly independent.", "caveats": ["The learned potential treated Tm as Lu. DFT has Tm with its 4f shell in the core, so the edges leave out any 4f levels.", "By our own rule, a cell is partly crystallised if its cations' strongest Bragg peak is over half a perfect crystal's. Glassy ones have 0.15 to 0.4 of it, and some lie between.", "The hybrid's gaps of these glasses can miss those of real films by about 2 eV either way. Silica's is 9.9 eV against a measured 8.9 (Afanas'ev and Stesmans, 2000), and MgO's barriers on GaN are 2.3 eV for holes and 0.1 for electrons, against a measured 1.2 and 2.8 (Supardan and colleagues, 2019)."], "quench_ps": 13.8, "partly_crystallised": false, "strongest_bragg_peak_of_the_cations": 0.397, "barriers_ev": {"electrons": 1.188, "holes": 1.322}, "r2scan_gap_at_one_k_point_ev": 2.335, "largest_force_left_ev_angstrom": 0.124, "structure_from_learned_potential": {"lattice_angstrom": [[9.567, 5.524, 0.0], [-9.567, 5.524, 0.0], [0.0, 0.0, 44.841]], "sites_fractional": [["Ga", 0.0055, 0.4991, 0.6227], ["Ga", 0.1728, 0.8355, 0.6262], ["Ga", 0.0011, 0.9973, 0.6253], ["Ga", 0.1698, 0.3313, 0.6277], ["Ga", 0.3394, 0.6663, 0.625], ["Ga", 0.3369, 0.1632, 0.626], ["Ga", 0.5042, 0.4987, 0.6261], ["Ga", 0.6739, 0.8327, 0.6246], ["Ga", 0.5028, 0.0031, 0.6266], ["Ga", 0.6769, 0.3363, 0.6249], ["Ga", 0.837, 0.6676, 0.6225], ["Ga", 0.8357, 0.1644, 0.6251], ["N", 0.1734, 0.6684, 0.6111], ["N", 0.3369, 0.0, 0.6108], ["N", 0.1699, 0.165, 0.6124], ["N", 0.336, 0.4976, 0.6118], ["N", 0.5062, 0.8356, 0.6123], ["N", 0.5047, 0.3311, 0.6122], ["N", 0.668, 0.6639, 0.6104], ["N", 0.8373, 0.9987, 0.6104], ["N", 0.6695, 0.1674, 0.6113], ["N", 0.839, 0.5016, 0.6099], ["N", 0.0058, 0.8338, 0.6109], ["N", 0.0043, 0.3305, 0.6116], ["Ga", 0.168, 0.6678, 0.5676], ["Ga", 0.3338, 0.0001, 0.5678], ["Ga", 0.1672, 0.1667, 0.5683], ["Ga", 0.3333, 0.4992, 0.5681], ["Ga", 0.5008, 0.8341, 0.5682], ["Ga", 0.5004, 0.3328, 0.5682], ["Ga", 0.6661, 0.666, 0.5672], ["Ga", 0.8339, 0.9998, 0.5674], ["Ga", 0.6666, 0.1664, 0.5679], ["Ga", 0.8336, 0.4998, 0.5668], ["Ga", 0.0016, 0.8341, 0.5675], ["Ga", 0.0008, 0.3323, 0.5678], ["N", 0.0, 0.5, 0.5535], ["N", 0.1667, 0.8333, 0.5535], ["N", 0.0, 0.0, 0.5535], ["N", 0.1667, 0.3333, 0.5535], ["N", 0.3333, 0.6667, 0.5535], ["N", 0.3333, 0.1667, 0.5535], ["N", 0.5, 0.5, 0.5535], ["N", 0.6667, 0.8333, 0.5535], ["N", 0.5, 0.0, 0.5535], ["N", 0.6667, 0.3333, 0.5535], ["N", 0.8333, 0.6667, 0.5535], ["N", 0.8333, 0.1667, 0.5535], ["Ga", 0.0, 0.5, 0.5099], ["Ga", 0.1667, 0.8333, 0.5099], ["Ga", 0.0, 0.0, 0.5099], ["Ga", 0.1667, 0.3333, 0.5099], ["Ga", 0.3333, 0.6667, 0.5099], ["Ga", 0.3333, 0.1667, 0.5099], ["Ga", 0.5, 0.5, 0.5099], ["Ga", 0.6667, 0.8333, 0.5099], ["Ga", 0.5, 0.0, 0.5099], ["Ga", 0.6667, 0.3333, 0.5099], ["Ga", 0.8333, 0.6667, 0.5099], ["Ga", 0.8333, 0.1667, 0.5099], ["N", 0.1667, 0.6667, 0.4956], ["N", 0.3333, 1.0, 0.4956], ["N", 0.1667, 0.1667, 0.4956], ["N", 0.3333, 0.5, 0.4956], ["N", 0.5, 0.8333, 0.4956], ["N", 0.5, 0.3333, 0.4956], ["N", 0.6667, 0.6667, 0.4956], ["N", 0.8333, 1.0, 0.4956], ["N", 0.6667, 0.1667, 0.4956], ["N", 0.8333, 0.5, 0.4956], ["N", 0.0, 0.8333, 0.4956], ["N", 1.0, 0.3333, 0.4956], ["Ga", 0.1667, 0.6667, 0.452], ["Ga", 0.3333, 1.0, 0.452], ["Ga", 0.1667, 0.1667, 0.452], ["Ga", 0.3333, 0.5, 0.452], ["Ga", 0.5, 0.8333, 0.452], ["Ga", 0.5, 0.3333, 0.452], ["Ga", 0.6667, 0.6667, 0.452], ["Ga", 0.8333, 1.0, 0.452], ["Ga", 0.6667, 0.1667, 0.452], ["Ga", 0.8333, 0.5, 0.452], ["Ga", 0.0, 0.8333, 0.452], ["Ga", 1.0, 0.3333, 0.452], ["N", 0.0, 0.5, 0.4377], ["N", 0.1667, 0.8333, 0.4377], ["N", 0.0, 0.0, 0.4377], ["N", 0.1667, 0.3333, 0.4377], ["N", 0.3333, 0.6667, 0.4377], ["N", 0.3333, 0.1667, 0.4377], ["N", 0.5, 0.5, 0.4377], ["N", 0.6667, 0.8333, 0.4377], ["N", 0.5, 0.0, 0.4377], ["N", 0.6667, 0.3333, 0.4377], ["N", 0.8333, 0.6667, 0.4377], ["N", 0.8333, 0.1667, 0.4377], ["Ga", 0.0, 0.5, 0.394], ["Ga", 0.1667, 0.8333, 0.394], ["Ga", 0.0, 0.0, 0.394], ["Ga", 0.1667, 0.3333, 0.394], ["Ga", 0.3333, 0.6667, 0.394], ["Ga", 0.3333, 0.1667, 0.394], ["Ga", 0.5, 0.5, 0.394], ["Ga", 0.6667, 0.8333, 0.394], ["Ga", 0.5, 0.0, 0.394], ["Ga", 0.6667, 0.3333, 0.394], ["Ga", 0.8333, 0.6667, 0.394], ["Ga", 0.8333, 0.1667, 0.394], ["N", 0.1667, 0.6667, 0.3798], ["N", 0.3333, 1.0, 0.3798], ["N", 0.1667, 0.1667, 0.3798], ["N", 0.3333, 0.5, 0.3798], ["N", 0.5, 0.8333, 0.3798], ["N", 0.5, 0.3333, 0.3798], ["N", 0.6667, 0.6667, 0.3798], ["N", 0.8333, 1.0, 0.3798], ["N", 0.6667, 0.1667, 0.3798], ["N", 0.8333, 0.5, 0.3798], ["N", 0.0, 0.8333, 0.3798], ["N", 1.0, 0.3333, 0.3798], ["H", 0.3333, 1.0, 0.357], ["H", 0.1667, 0.1667, 0.357], ["H", 0.3333, 0.5, 0.357], ["H", 0.5, 0.8333, 0.357], ["H", 0.6667, 0.6667, 0.357], ["H", 0.6667, 0.1667, 0.357], ["H", 0.8333, 0.5, 0.357], ["H", 0.0, 0.8333, 0.357], ["H", 1.0, 0.3333, 0.357], ["Ga", 0.998, 0.5043, 0.9994], ["Ga", 0.1632, 0.8361, 0.0006], ["Ga", 0.9972, 0.0006, 0.0006], ["Ga", 0.1581, 0.3353, 0.9997], ["Ga", 0.3312, 0.6704, 0.999], ["Ga", 0.3261, 0.1712, 0.0], ["Ga", 0.4972, 0.5028, 0.0084], ["Ga", 0.6675, 0.8388, 0.0017], ["Ga", 0.493, 0.998, 0.9995], ["Ga", 0.662, 0.3322, 0.0003], ["Ga", 0.8265, 0.6634, 0.0004], ["Ga", 0.8337, 0.1712, 0.9983], ["N", 0.1652, 0.6691, 0.0144], ["N", 0.3314, 0.0057, 0.0141], ["N", 0.1615, 0.1703, 0.0149], ["N", 0.3286, 0.5015, 0.0139], ["N", 0.4975, 0.8353, 0.0144], ["N", 0.4961, 0.3345, 0.0148], ["N", 0.6636, 0.6694, 0.016], ["N", 0.8335, 0.0065, 0.0146], ["N", 0.6623, 0.1645, 0.0133], ["N", 0.8288, 0.4985, 0.0142], ["N", 0.9936, 0.831, 0.0144], ["N", 0.9946, 0.3373, 0.0147], ["Ga", 0.1662, 0.6668, 0.0577], ["Ga", 0.3335, 0.0006, 0.0577], ["Ga", 0.1659, 0.1671, 0.058], ["Ga", 0.3304, 0.5001, 0.0586], ["Ga", 0.4994, 0.8337, 0.0578], ["Ga", 0.4996, 0.3315, 0.0589], ["Ga", 0.6684, 0.6687, 0.0594], ["Ga", 0.8342, 0.002, 0.0579], ["Ga", 0.6666, 0.1657, 0.0572], ["Ga", 0.8334, 0.4997, 0.0577], ["Ga", 0.9996, 0.8332, 0.0579], ["Ga", 0.9986, 0.3336, 0.0577], ["N", 0.0, 0.5, 0.0722], ["N", 0.1667, 0.8333, 0.0722], ["N", 0.0, 0.0, 0.0722], ["N", 0.1667, 0.3333, 0.0722], ["N", 0.3333, 0.6667, 0.0722], ["N", 0.3333, 0.1667, 0.0722], ["N", 0.5, 0.5, 0.0722], ["N", 0.6667, 0.8333, 0.0722], ["N", 0.5, 0.0, 0.0722], ["N", 0.6667, 0.3333, 0.0722], ["N", 0.8333, 0.6667, 0.0722], ["N", 0.8333, 0.1667, 0.0722], ["Ga", 0.0, 0.5, 0.1158], ["Ga", 0.1667, 0.8333, 0.1158], ["Ga", 0.0, 0.0, 0.1158], ["Ga", 0.1667, 0.3333, 0.1158], ["Ga", 0.3333, 0.6667, 0.1158], ["Ga", 0.3333, 0.1667, 0.1158], ["Ga", 0.5, 0.5, 0.1158], ["Ga", 0.6667, 0.8333, 0.1158], ["Ga", 0.5, 0.0, 0.1158], ["Ga", 0.6667, 0.3333, 0.1158], ["Ga", 0.8333, 0.6667, 0.1158], ["Ga", 0.8333, 0.1667, 0.1158], ["N", 0.1667, 0.6667, 0.1301], ["N", 0.3333, 1.0, 0.1301], ["N", 0.1667, 0.1667, 0.1301], ["N", 0.3333, 0.5, 0.1301], ["N", 0.5, 0.8333, 0.1301], ["N", 0.5, 0.3333, 0.1301], ["N", 0.6667, 0.6667, 0.1301], ["N", 0.8333, 1.0, 0.1301], ["N", 0.6667, 0.1667, 0.1301], ["N", 0.8333, 0.5, 0.1301], ["N", 0.0, 0.8333, 0.1301], ["N", 1.0, 0.3333, 0.1301], ["Ga", 0.1667, 0.6667, 0.1738], ["Ga", 0.3333, 1.0, 0.1738], ["Ga", 0.1667, 0.1667, 0.1738], ["Ga", 0.3333, 0.5, 0.1738], ["Ga", 0.5, 0.8333, 0.1738], ["Ga", 0.5, 0.3333, 0.1738], ["Ga", 0.6667, 0.6667, 0.1738], ["Ga", 0.8333, 1.0, 0.1738], ["Ga", 0.6667, 0.1667, 0.1738], ["Ga", 0.8333, 0.5, 0.1738], ["Ga", 0.0, 0.8333, 0.1738], ["Ga", 1.0, 0.3333, 0.1738], ["N", 0.0, 0.5, 0.188], ["N", 0.1667, 0.8333, 0.188], ["N", 0.0, 0.0, 0.188], ["N", 0.1667, 0.3333, 0.188], ["N", 0.3333, 0.6667, 0.188], ["N", 0.3333, 0.1667, 0.188], ["N", 0.5, 0.5, 0.188], ["N", 0.6667, 0.8333, 0.188], ["N", 0.5, 0.0, 0.188], ["N", 0.6667, 0.3333, 0.188], ["N", 0.8333, 0.6667, 0.188], ["N", 0.8333, 0.1667, 0.188], ["Ga", 0.0, 0.5, 0.2317], ["Ga", 0.1667, 0.8333, 0.2317], ["Ga", 0.0, 0.0, 0.2317], ["Ga", 0.1667, 0.3333, 0.2317], ["Ga", 0.3333, 0.6667, 0.2317], ["Ga", 0.3333, 0.1667, 0.2317], ["Ga", 0.5, 0.5, 0.2317], ["Ga", 0.6667, 0.8333, 0.2317], ["Ga", 0.5, 0.0, 0.2317], ["Ga", 0.6667, 0.3333, 0.2317], ["Ga", 0.8333, 0.6667, 0.2317], ["Ga", 0.8333, 0.1667, 0.2317], ["N", 0.1667, 0.6667, 0.246], ["N", 0.3333, 1.0, 0.246], ["N", 0.1667, 0.1667, 0.246], ["N", 0.3333, 0.5, 0.246], ["N", 0.5, 0.8333, 0.246], ["N", 0.5, 0.3333, 0.246], ["N", 0.6667, 0.6667, 0.246], ["N", 0.8333, 1.0, 0.246], ["N", 0.6667, 0.1667, 0.246], ["N", 0.8333, 0.5, 0.246], ["N", 0.0, 0.8333, 0.246], ["N", 1.0, 0.3333, 0.246], ["H", 0.3333, 1.0, 0.2687], ["H", 0.1667, 0.1667, 0.2687], ["H", 0.3333, 0.5, 0.2687], ["H", 0.5, 0.8333, 0.2687], ["H", 0.6667, 0.6667, 0.2687], ["H", 0.6667, 0.1667, 0.2687], ["H", 0.8333, 0.5, 0.2687], ["H", 0.0, 0.8333, 0.2687], ["H", 1.0, 0.3333, 0.2687], ["O", 0.864, 0.1627, 0.8536], ["O", 0.1751, 0.8491, 0.9601], ["Tm", 0.3723, 0.8958, 0.8721], ["Ga", 0.8382, 0.8206, 0.6831], ["O", 0.5415, 0.9712, 0.8396], ["O", 0.6585, 0.2851, 0.7735], ["Tm", 0.847, 0.9668, 0.754], ["Tm", 0.4517, 0.2612, 0.7545], ["Tm", 0.8372, 0.8251, 0.9346], ["Tm", 0.8286, 0.4562, 0.748], ["Tm", 0.6539, 0.1631, 0.9344], ["O", 0.7776, 0.3452, 0.9029], ["Tm", 0.5934, 0.6114, 0.7538], ["O", 0.4924, 0.6778, 0.7228], ["O", 0.8345, 0.1951, 0.9567], ["O", 0.9551, 0.0051, 0.8991], ["O", 0.7826, 0.6411, 0.9607], ["O", 0.1273, 0.3972, 0.8359], ["O", 0.2727, 0.2569, 0.8394], ["O", 0.2747, 0.9973, 0.8457], ["O", 0.8649, 0.4165, 0.8319], ["Tm", 0.526, 0.8222, 0.9322], ["O", 0.7046, 0.807, 0.8421], ["O", 0.4951, 0.1452, 0.7206], ["Ga", 0.8638, 0.5306, 0.6802], ["Tm", 0.0604, 0.3364, 0.7465], ["Tm", 0.0818, 0.2053, 0.8639], ["O", 0.9973, 0.9957, 0.9598], ["O", 0.002, 0.9974, 0.8385], ["O", 0.1998, 0.5262, 0.7243], ["O", 0.9686, 0.6157, 0.7159], ["O", 0.9893, 0.9792, 0.6667], ["O", 0.1327, 0.3375, 0.9596], ["Tm", 0.5408, 0.7906, 0.8139], ["Tm", 0.6758, 0.1778, 0.8647], ["Tm", 0.341, 0.7158, 0.7519], ["O", 0.5, 0.4812, 0.6669], ["O", 0.193, 0.8401, 0.667], ["O", 0.0076, 0.7346, 0.8418], ["Tm", 0.5379, 0.8527, 0.69], ["Tm", 0.9908, 0.3673, 0.9292], ["Ga", 0.3417, 0.9908, 0.693], ["O", 0.4292, 0.5847, 0.8462], ["O", 0.6828, 0.8419, 0.9616], ["O", 0.4942, 0.91, 0.7773], ["O", 0.3061, 0.1813, 0.9594], ["O", 0.8249, 0.1268, 0.7775], ["O", 0.683, 0.8149, 0.6659], ["Tm", 0.0577, 0.6227, 0.8079], ["Tm", 0.8939, 0.5521, 0.8708], ["O", 0.3409, 0.1508, 0.6682], ["O", 0.8514, 0.2935, 0.7256], ["Tm", 0.2368, 0.5556, 0.8696], ["O", 0.8682, 0.6149, 0.7832], ["O", 0.8468, 0.807, 0.7239], ["O", 0.5672, 0.2569, 0.8415], ["O", 0.0041, 0.5093, 0.6637], ["Tm", 0.3228, 0.4348, 0.81], ["Tm", 0.7017, 0.4789, 0.9282], ["O", 0.6584, 0.7735, 0.9044], ["Tm", 0.0449, 0.8159, 0.7438], ["O", 0.7009, 0.9929, 0.7215], ["O", 0.007, 0.5243, 0.9581], ["O", 0.2006, 0.8562, 0.9022], ["Tm", 0.1594, 0.0971, 0.8037], ["Tm", 0.675, 0.4158, 0.8112], ["Tm", 0.8559, 0.7795, 0.8153], ["O", 0.8407, 0.6708, 0.6644], ["O", 0.3439, 0.3185, 0.7202], ["O", 0.7039, 0.789, 0.7824], ["O", 0.0029, 0.4482, 0.7773], ["Tm", 0.9322, 0.2819, 0.8115], ["Tm", 0.1713, 0.6622, 0.6899], ["Tm", 0.1578, 0.1374, 0.6938], ["O", 0.3464, 0.6619, 0.6669], ["O", 0.225, 0.1184, 0.8986], ["O", 0.1783, 0.3218, 0.6687], ["Tm", 0.085, 0.9156, 0.8733], ["O", 0.3411, 0.6831, 0.9584], ["O", 0.4889, 0.9959, 0.6676], ["O", 0.1342, 0.3373, 0.9001], ["O", 0.1412, 0.2676, 0.7837], ["O", 0.4833, 0.9904, 0.9566], ["O", 0.5353, 0.4264, 0.8972], ["O", 0.0632, 0.5475, 0.8954], ["O", 0.9989, 0.9271, 0.7778], ["Tm", 0.3156, 0.0271, 0.9337], ["O", 0.7084, 0.3694, 0.6666], ["O", 0.6517, 0.0183, 0.9013], ["O", 0.3483, 0.837, 0.7146], ["O", 0.5054, 0.4325, 0.7869], ["O", 0.9933, 0.143, 0.7214], ["Tm", 0.7733, 0.9581, 0.8752], ["O", 0.8434, 0.6695, 0.9009], ["Tm", 0.1336, 0.1759, 0.9347], ["Tm", 0.1779, 0.6924, 0.933], ["Tm", 0.6366, 0.1008, 0.7525], ["O", 0.1901, 0.9833, 0.7178], ["O", 0.6427, 0.4601, 0.7295], ["Tm", 0.4084, 0.234, 0.8713], ["Tm", 0.5259, 0.326, 0.6902], ["O", 0.3301, 0.095, 0.7836], ["O", 0.2662, 0.7264, 0.8355], ["O", 0.7303, 0.5784, 0.8416], ["O", 0.8022, 0.1273, 0.6641], ["O", 0.6333, 0.3165, 0.9597], ["O", 0.3598, 0.7303, 0.8993], ["Ga", 0.846, 0.1543, 0.7015], ["Tm", 0.3515, 0.9394, 0.8058], ["O", 0.4115, 0.6191, 0.783], ["Tm", 0.347, 0.4919, 0.6937], ["Tm", 0.607, 0.6158, 0.8717], ["O", 0.1882, 0.7744, 0.7754], ["O", 0.4788, 0.1086, 0.8974]]}, "structure_after_r2scan": {"lattice_angstrom": [[9.567, 5.524, 0.0], [-9.567, 5.524, 0.0], [0.0, 0.0, 44.841]], "sites_fractional": [["Ga", 0.0052, 0.4984, 0.6225], ["Ga", 0.1726, 0.8353, 0.6264], ["Ga", 0.0019, 0.9974, 0.6247], ["Ga", 0.1696, 0.3302, 0.6273], ["Ga", 0.3389, 0.6654, 0.6248], ["Ga", 0.3371, 0.1626, 0.626], ["Ga", 0.5041, 0.4981, 0.6261], ["Ga", 0.6747, 0.8322, 0.6244], ["Ga", 0.5026, 0.0021, 0.6265], ["Ga", 0.6769, 0.3359, 0.6247], ["Ga", 0.8372, 0.6666, 0.6223], ["Ga", 0.8354, 0.1634, 0.6253], ["N", 0.1732, 0.6681, 0.611], ["N", 0.3368, 0.9993, 0.6108], ["N", 0.1708, 0.1648, 0.612], ["N", 0.336, 0.4969, 0.6116], ["N", 0.5066, 0.8348, 0.6122], ["N", 0.505, 0.3308, 0.612], ["N", 0.6682, 0.6632, 0.6103], ["N", 0.8376, 0.9986, 0.6102], ["N", 0.6695, 0.167, 0.6113], ["N", 0.839, 0.501, 0.6097], ["N", 0.0058, 0.8331, 0.6106], ["N", 0.0039, 0.3298, 0.6115], ["Ga", 0.1681, 0.6679, 0.5677], ["Ga", 0.3338, 0.0, 0.5679], ["Ga", 0.1675, 0.1668, 0.5683], ["Ga", 0.3333, 0.4992, 0.5682], ["Ga", 0.501, 0.8341, 0.5683], ["Ga", 0.5004, 0.3328, 0.5683], ["Ga", 0.666, 0.6659, 0.5673], ["Ga", 0.8339, 0.9999, 0.5674], ["Ga", 0.6666, 0.1664, 0.568], ["Ga", 0.8336, 0.4999, 0.5668], ["Ga", 0.0016, 0.834, 0.5675], ["Ga", 0.0007, 0.3321, 0.5679], ["N", 0.0, 0.5, 0.5535], ["N", 0.1667, 0.8333, 0.5535], ["N", 0.0, 0.0, 0.5535], ["N", 0.1667, 0.3333, 0.5535], ["N", 0.3333, 0.6667, 0.5535], ["N", 0.3333, 0.1667, 0.5535], ["N", 0.5, 0.5, 0.5535], ["N", 0.6667, 0.8333, 0.5535], ["N", 0.5, 0.0, 0.5535], ["N", 0.6667, 0.3333, 0.5535], ["N", 0.8333, 0.6667, 0.5535], ["N", 0.8333, 0.1667, 0.5535], ["Ga", 0.0, 0.5, 0.5099], ["Ga", 0.1667, 0.8333, 0.5099], ["Ga", 0.0, 0.0, 0.5099], ["Ga", 0.1667, 0.3333, 0.5099], ["Ga", 0.3333, 0.6667, 0.5099], ["Ga", 0.3333, 0.1667, 0.5099], ["Ga", 0.5, 0.5, 0.5099], ["Ga", 0.6667, 0.8333, 0.5099], ["Ga", 0.5, 0.0, 0.5099], ["Ga", 0.6667, 0.3333, 0.5099], ["Ga", 0.8333, 0.6667, 0.5099], ["Ga", 0.8333, 0.1667, 0.5099], ["N", 0.1667, 0.6667, 0.4956], ["N", 0.3333, 1.0, 0.4956], ["N", 0.1667, 0.1667, 0.4956], ["N", 0.3333, 0.5, 0.4956], ["N", 0.5, 0.8333, 0.4956], ["N", 0.5, 0.3333, 0.4956], ["N", 0.6667, 0.6667, 0.4956], ["N", 0.8333, 1.0, 0.4956], ["N", 0.6667, 0.1667, 0.4956], ["N", 0.8333, 0.5, 0.4956], ["N", 0.0, 0.8333, 0.4956], ["N", 1.0, 0.3333, 0.4956], ["Ga", 0.1667, 0.6667, 0.452], ["Ga", 0.3333, 1.0, 0.452], ["Ga", 0.1667, 0.1667, 0.452], ["Ga", 0.3333, 0.5, 0.452], ["Ga", 0.5, 0.8333, 0.452], ["Ga", 0.5, 0.3333, 0.452], ["Ga", 0.6667, 0.6667, 0.452], ["Ga", 0.8333, 1.0, 0.452], ["Ga", 0.6667, 0.1667, 0.452], ["Ga", 0.8333, 0.5, 0.452], ["Ga", 0.0, 0.8333, 0.452], ["Ga", 1.0, 0.3333, 0.452], ["N", 0.0, 0.5, 0.4377], ["N", 0.1667, 0.8333, 0.4377], ["N", 0.0, 0.0, 0.4377], ["N", 0.1667, 0.3333, 0.4377], ["N", 0.3333, 0.6667, 0.4377], ["N", 0.3333, 0.1667, 0.4377], ["N", 0.5, 0.5, 0.4377], ["N", 0.6667, 0.8333, 0.4377], ["N", 0.5, 0.0, 0.4377], ["N", 0.6667, 0.3333, 0.4377], ["N", 0.8333, 0.6667, 0.4377], ["N", 0.8333, 0.1667, 0.4377], ["Ga", 0.0, 0.5, 0.394], ["Ga", 0.1667, 0.8333, 0.394], ["Ga", 0.0, 0.0, 0.394], ["Ga", 0.1667, 0.3333, 0.394], ["Ga", 0.3333, 0.6667, 0.394], ["Ga", 0.3333, 0.1667, 0.394], ["Ga", 0.5, 0.5, 0.394], ["Ga", 0.6667, 0.8333, 0.394], ["Ga", 0.5, 0.0, 0.394], ["Ga", 0.6667, 0.3333, 0.394], ["Ga", 0.8333, 0.6667, 0.394], ["Ga", 0.8333, 0.1667, 0.394], ["N", 0.1667, 0.6667, 0.3798], ["N", 0.3333, 1.0, 0.3798], ["N", 0.1667, 0.1667, 0.3798], ["N", 0.3333, 0.5, 0.3798], ["N", 0.5, 0.8333, 0.3798], ["N", 0.5, 0.3333, 0.3798], ["N", 0.6667, 0.6667, 0.3798], ["N", 0.8333, 1.0, 0.3798], ["N", 0.6667, 0.1667, 0.3798], ["N", 0.8333, 0.5, 0.3798], ["N", 0.0, 0.8333, 0.3798], ["N", 1.0, 0.3333, 0.3798], ["H", 0.3333, 1.0, 0.357], ["H", 0.1667, 0.1667, 0.357], ["H", 0.3333, 0.5, 0.357], ["H", 0.5, 0.8333, 0.357], ["H", 0.6667, 0.6667, 0.357], ["H", 0.6667, 0.1667, 0.357], ["H", 0.8333, 0.5, 0.357], ["H", 0.0, 0.8333, 0.357], ["H", 1.0, 0.3333, 0.357], ["Ga", 0.9967, 0.5023, 0.9992], ["Ga", 0.1619, 0.8341, 0.0006], ["Ga", 0.9959, 0.9983, 0.0009], ["Ga", 0.1571, 0.3337, 0.9996], ["Ga", 0.3303, 0.6684, 0.9995], ["Ga", 0.3249, 0.1699, 0.0], ["Ga", 0.4971, 0.5017, 0.008], ["Ga", 0.6671, 0.8372, 0.0019], ["Ga", 0.4924, 0.9962, 0.9994], ["Ga", 0.661, 0.3297, 0.0002], ["Ga", 0.8253, 0.6612, 0.0005], ["Ga", 0.8328, 0.1691, 0.9981], ["N", 0.164, 0.6674, 0.0145], ["N", 0.3306, 0.0043, 0.0141], ["N", 0.1603, 0.1687, 0.015], ["N", 0.328, 0.4996, 0.014], ["N", 0.497, 0.8338, 0.0146], ["N", 0.4955, 0.3331, 0.0148], ["N", 0.6633, 0.6682, 0.0162], ["N", 0.8329, 0.0051, 0.0148], ["N", 0.6619, 0.1628, 0.0134], ["N", 0.8277, 0.4964, 0.0143], ["N", 0.9926, 0.8289, 0.0146], ["N", 0.9936, 0.3358, 0.0146], ["Ga", 0.1659, 0.6665, 0.0576], ["Ga", 0.3334, 0.0005, 0.0576], ["Ga", 0.1656, 0.167, 0.0579], ["Ga", 0.3303, 0.4999, 0.0584], ["Ga", 0.4994, 0.8338, 0.0578], ["Ga", 0.4996, 0.3314, 0.0587], ["Ga", 0.6682, 0.6686, 0.0593], ["Ga", 0.8341, 0.0021, 0.0578], ["Ga", 0.6666, 0.1654, 0.0571], ["Ga", 0.8334, 0.4995, 0.0576], ["Ga", 0.9993, 0.8329, 0.0578], ["Ga", 0.9983, 0.3334, 0.0576], ["N", 0.0, 0.5, 0.0722], ["N", 0.1667, 0.8333, 0.0722], ["N", 0.0, 0.0, 0.0722], ["N", 0.1667, 0.3333, 0.0722], ["N", 0.3333, 0.6667, 0.0722], ["N", 0.3333, 0.1667, 0.0722], ["N", 0.5, 0.5, 0.0722], ["N", 0.6667, 0.8333, 0.0722], ["N", 0.5, 0.0, 0.0722], ["N", 0.6667, 0.3333, 0.0722], ["N", 0.8333, 0.6667, 0.0722], ["N", 0.8333, 0.1667, 0.0722], ["Ga", 0.0, 0.5, 0.1158], ["Ga", 0.1667, 0.8333, 0.1158], ["Ga", 0.0, 0.0, 0.1158], ["Ga", 0.1667, 0.3333, 0.1158], ["Ga", 0.3333, 0.6667, 0.1158], ["Ga", 0.3333, 0.1667, 0.1158], ["Ga", 0.5, 0.5, 0.1158], ["Ga", 0.6667, 0.8333, 0.1158], ["Ga", 0.5, 0.0, 0.1158], ["Ga", 0.6667, 0.3333, 0.1158], ["Ga", 0.8333, 0.6667, 0.1158], ["Ga", 0.8333, 0.1667, 0.1158], ["N", 0.1667, 0.6667, 0.1301], ["N", 0.3333, 1.0, 0.1301], ["N", 0.1667, 0.1667, 0.1301], ["N", 0.3333, 0.5, 0.1301], ["N", 0.5, 0.8333, 0.1301], ["N", 0.5, 0.3333, 0.1301], ["N", 0.6667, 0.6667, 0.1301], ["N", 0.8333, 1.0, 0.1301], ["N", 0.6667, 0.1667, 0.1301], ["N", 0.8333, 0.5, 0.1301], ["N", 0.0, 0.8333, 0.1301], ["N", 1.0, 0.3333, 0.1301], ["Ga", 0.1667, 0.6667, 0.1738], ["Ga", 0.3333, 1.0, 0.1738], ["Ga", 0.1667, 0.1667, 0.1738], ["Ga", 0.3333, 0.5, 0.1738], ["Ga", 0.5, 0.8333, 0.1738], ["Ga", 0.5, 0.3333, 0.1738], ["Ga", 0.6667, 0.6667, 0.1738], ["Ga", 0.8333, 1.0, 0.1738], ["Ga", 0.6667, 0.1667, 0.1738], ["Ga", 0.8333, 0.5, 0.1738], ["Ga", 0.0, 0.8333, 0.1738], ["Ga", 1.0, 0.3333, 0.1738], ["N", 0.0, 0.5, 0.188], ["N", 0.1667, 0.8333, 0.188], ["N", 0.0, 0.0, 0.188], ["N", 0.1667, 0.3333, 0.188], ["N", 0.3333, 0.6667, 0.188], ["N", 0.3333, 0.1667, 0.188], ["N", 0.5, 0.5, 0.188], ["N", 0.6667, 0.8333, 0.188], ["N", 0.5, 0.0, 0.188], ["N", 0.6667, 0.3333, 0.188], ["N", 0.8333, 0.6667, 0.188], ["N", 0.8333, 0.1667, 0.188], ["Ga", 0.0, 0.5, 0.2317], ["Ga", 0.1667, 0.8333, 0.2317], ["Ga", 0.0, 0.0, 0.2317], ["Ga", 0.1667, 0.3333, 0.2317], ["Ga", 0.3333, 0.6667, 0.2317], ["Ga", 0.3333, 0.1667, 0.2317], ["Ga", 0.5, 0.5, 0.2317], ["Ga", 0.6667, 0.8333, 0.2317], ["Ga", 0.5, 0.0, 0.2317], ["Ga", 0.6667, 0.3333, 0.2317], ["Ga", 0.8333, 0.6667, 0.2317], ["Ga", 0.8333, 0.1667, 0.2317], ["N", 0.1667, 0.6667, 0.246], ["N", 0.3333, 1.0, 0.246], ["N", 0.1667, 0.1667, 0.246], ["N", 0.3333, 0.5, 0.246], ["N", 0.5, 0.8333, 0.246], ["N", 0.5, 0.3333, 0.246], ["N", 0.6667, 0.6667, 0.246], ["N", 0.8333, 1.0, 0.246], ["N", 0.6667, 0.1667, 0.246], ["N", 0.8333, 0.5, 0.246], ["N", 0.0, 0.8333, 0.246], ["N", 1.0, 0.3333, 0.246], ["H", 0.3333, 1.0, 0.2687], ["H", 0.1667, 0.1667, 0.2687], ["H", 0.3333, 0.5, 0.2687], ["H", 0.5, 0.8333, 0.2687], ["H", 0.6667, 0.6667, 0.2687], ["H", 0.6667, 0.1667, 0.2687], ["H", 0.8333, 0.5, 0.2687], ["H", 0.0, 0.8333, 0.2687], ["H", 1.0, 0.3333, 0.2687], ["O", 0.8617, 0.1514, 0.8539], ["O", 0.1723, 0.8444, 0.9604], ["Tm", 0.3805, 0.8929, 0.8733], ["Ga", 0.8424, 0.8214, 0.6822], ["O", 0.5457, 0.965, 0.8396], ["O", 0.6486, 0.2754, 0.7725], ["Tm", 0.8404, 0.9554, 0.754], ["Tm", 0.4382, 0.2456, 0.7542], ["Tm", 0.8349, 0.8201, 0.9345], ["Tm", 0.8237, 0.4508, 0.7485], ["Tm", 0.6503, 0.1541, 0.9337], ["O", 0.7767, 0.3374, 0.9033], ["Tm", 0.576, 0.595, 0.7547], ["O", 0.4882, 0.674, 0.7227], ["O", 0.8318, 0.1871, 0.9567], ["O", 0.9479, 0.0011, 0.8997], ["O", 0.7786, 0.6351, 0.961], ["O", 0.1203, 0.3945, 0.8357], ["O", 0.2618, 0.2452, 0.8398], ["O", 0.2703, 0.9865, 0.8467], ["O", 0.8325, 0.3767, 0.8348], ["Tm", 0.5226, 0.8127, 0.9325], ["O", 0.6969, 0.7911, 0.8417], ["O", 0.4932, 0.1411, 0.7198], ["Ga", 0.8635, 0.5295, 0.6803], ["Tm", 0.0553, 0.3302, 0.7467], ["Tm", 0.0737, 0.1911, 0.8651], ["O", 0.9939, 0.9896, 0.9604], ["O", 0.9937, 0.9788, 0.8394], ["O", 0.1951, 0.5226, 0.7242], ["O", 0.9655, 0.612, 0.716], ["O", 0.9918, 0.9804, 0.6658], ["O", 0.13, 0.3343, 0.9597], ["Tm", 0.5309, 0.7766, 0.8145], ["Tm", 0.6788, 0.18, 0.863], ["Tm", 0.3391, 0.7124, 0.7518], ["O", 0.4975, 0.4792, 0.6667], ["O", 0.1905, 0.8393, 0.667], ["O", 0.0056, 0.7192, 0.8417], ["Tm", 0.5366, 0.8482, 0.6896], ["Tm", 0.9863, 0.362, 0.9289], ["Ga", 0.3434, 0.9904, 0.693], ["O", 0.4225, 0.5707, 0.8464], ["O", 0.6813, 0.8365, 0.9619], ["O", 0.4928, 0.9023, 0.7774], ["O", 0.3024, 0.1787, 0.9596], ["O", 0.8196, 0.1182, 0.7766], ["O", 0.6849, 0.8138, 0.6656], ["Tm", 0.0656, 0.6186, 0.8075], ["Tm", 0.8885, 0.5397, 0.8703], ["O", 0.3412, 0.1509, 0.6679], ["O", 0.8489, 0.2886, 0.7257], ["Tm", 0.2329, 0.5446, 0.8703], ["O", 0.8642, 0.6013, 0.7847], ["O", 0.8605, 0.8146, 0.7224], ["O", 0.5461, 0.2316, 0.8396], ["O", 0.0027, 0.5082, 0.6632], ["Tm", 0.3117, 0.4218, 0.8101], ["Tm", 0.7039, 0.4729, 0.9284], ["O", 0.6541, 0.762, 0.9048], ["Tm", 0.0492, 0.8165, 0.7435], ["O", 0.699, 0.9874, 0.7209], ["O", 0.0013, 0.5187, 0.9581], ["O", 0.2052, 0.8524, 0.9027], ["Tm", 0.1507, 0.083, 0.8047], ["Tm", 0.6621, 0.3987, 0.8114], ["Tm", 0.8498, 0.7643, 0.815], ["O", 0.8427, 0.6701, 0.664], ["O", 0.3409, 0.3177, 0.7201], ["O", 0.696, 0.7744, 0.7819], ["O", 0.9942, 0.4375, 0.7783], ["Tm", 0.9261, 0.2685, 0.8114], ["Tm", 0.1691, 0.6602, 0.6898], ["Tm", 0.1567, 0.1357, 0.6938], ["O", 0.3439, 0.6589, 0.6665], ["O", 0.2175, 0.108, 0.8989], ["O", 0.1768, 0.3187, 0.6682], ["Tm", 0.08, 0.8995, 0.8739], ["O", 0.3378, 0.6772, 0.9591], ["O", 0.4864, 0.9907, 0.6671], ["O", 0.1323, 0.3328, 0.9], ["O", 0.1287, 0.2538, 0.7848], ["O", 0.4808, 0.984, 0.957], ["O", 0.5371, 0.4162, 0.8971], ["O", 0.0602, 0.5411, 0.8956], ["O", 0.9915, 0.9148, 0.778], ["Tm", 0.3139, 0.0237, 0.9341], ["O", 0.708, 0.3704, 0.6663], ["O", 0.6368, 0.0016, 0.9008], ["O", 0.3464, 0.8343, 0.7144], ["O", 0.4914, 0.4154, 0.7871], ["O", 0.9904, 0.1383, 0.7212], ["Tm", 0.763, 0.9457, 0.8744], ["O", 0.848, 0.6651, 0.9009], ["Tm", 0.128, 0.1695, 0.935], ["Tm", 0.1757, 0.6872, 0.9331], ["Tm", 0.6331, 0.093, 0.7522], ["O", 0.1949, 0.9872, 0.7182], ["O", 0.6379, 0.4549, 0.73], ["Tm", 0.4009, 0.2227, 0.8715], ["Tm", 0.5268, 0.3263, 0.6904], ["O", 0.3185, 0.0804, 0.7834], ["O", 0.275, 0.7237, 0.8347], ["O", 0.7257, 0.5639, 0.8421], ["O", 0.7992, 0.124, 0.664], ["O", 0.6316, 0.3091, 0.9598], ["O", 0.3552, 0.7197, 0.8998], ["Ga", 0.8441, 0.15, 0.7014], ["Tm", 0.3559, 0.9381, 0.807], ["O", 0.4022, 0.6063, 0.7826], ["Tm", 0.3431, 0.4888, 0.6936], ["Tm", 0.6016, 0.6039, 0.8717], ["O", 0.1874, 0.7685, 0.7754], ["O", 0.4768, 0.1058, 0.898]]}, "definitions": "The barrier for holes is the channel's valence edge less the insulator's, and that for electrons is the insulator's conduction edge less the channel's. By our own rule, the glass's valence edge passes over one filled level for every 20 anions, which in oxides usually puts it 0.2 to 0.7 eV under the highest, and with nitrogen can put it further. Its conduction edge passes over up to as many empty levels that are spread over fewer than ten atoms.", "run_times": ["r²SCAN and HSE06 on the channel's crystal in our DFT code (4 atoms): 11 s on 16 vCPUs (Intel Xeon).", "melt, quench and vibrations of the glass with PET-MAD, 6 runs (100 atoms): 1,895 to 3,968 s each on 4 vCPUs (AMD EPYC).", "r²SCAN relaxation of the glass in our DFT code, 6 runs (100 atoms): 242 to 997 s each on 16 vCPUs (AMD EPYC, Intel Xeon).", "levels of the glass in our DFT code, once with HSE06 and twice with dielectric-dependent PBE0, 6 runs (100 atoms): 244 to 625 s each on 16 vCPUs (AMD EPYC, Intel Xeon).", "melt and quench of the insulator on the channel with PET-MAD, 10 runs (282 atoms): 1,004 to 2,566 s each on 16 vCPUs (AMD EPYC, Intel Xeon).", "r²SCAN relaxation of the stack in our DFT code, 10 runs (372 atoms): 448 to 1,087 s each on 16 vCPUs (AMD EPYC, Intel Xeon)."]}